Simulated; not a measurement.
{"formula": "K2InBiO", "space_group": "P2_1/m", "property": "electric field gradients and quadrupole couplings", "method": {"name": "r²SCAN+rVV10", "program": "dft", "known_error": "In our tests on 74 crystals, 83 quadrupole couplings of various elements lay typically 10% from the measured ones, and within 25% four times in five, though small ones can be far off."}, "notes": ["The gradients are for atoms at rest. Vzz is the tensor's principal value of largest size. A coupling is the size of eQVzz/h, for the isotope's tabulated quadrupole moment Q (Stone, IAEA, INDC(NDS)-0833, 2021, and for Bi arXiv:2503.19488). A site's number counts its element's sites in the structure's order. The gradients are calculated with harder PAW data than usual, which can change the gradients at elements other than Bi by about a tenth.", "Spin–orbit coupling is left out, which can move the gradients at and beside In and Bi. In our tests it moved some heavy elements' by next to nothing, and Bi's in Bi₂Se₃ by over half.", "The remaining notes are on the crystal's structure and ground state.", "The ground state's two gaps alone don't show whether spin–orbit coupling has inverted the bands.", "Without spin–orbit coupling, the gap in r²SCAN+rVV10 of a compound of Pb, Bi or Po can be far wider than the real one, as it is in PbTe and Bi₂Te₃.", "With spin–orbit coupling a gap in r²SCAN+rVV10 is usually too narrow, unless the bands are inverted, so it needn't be nearer the real one than the gap without."], "caution": "Some of these results are doubtful; see the notes after them.", "structure": {"cell": {"a": 8.345, "b": 4.497, "c": 8.584, "beta": 113.28}, "sites": [["K", "2e", 0.0905, 0.25, 0.3904], ["K", "2e", 0.6423, 0.25, 0.2389], ["In", "2e", 0.1247, 0.25, 0.9319], ["Bi", "2e", 0.7278, 0.25, 0.8385], ["O", "2e", 0.1432, 0.25, 0.7019]], "relaxed_in": "r²SCAN+rVV10", "starting_structure": "a calculated one from the Alexandria database"}, "values": {"sites": {"K1": {"Vzz_1e21_V_per_m2": 2.31, "asymmetry": 0.72, "isotope": "39K", "quadrupole_coupling_size_MHz": 3.37, "highest_NQR_line_MHz": 1.82}, "K2": {"Vzz_1e21_V_per_m2": 3.05, "asymmetry": 0.81, "isotope": "39K", "quadrupole_coupling_size_MHz": 4.44, "highest_NQR_line_MHz": 2.45}, "In": {"Vzz_1e21_V_per_m2": -14.5, "asymmetry": 0.48, "isotope": "115In", "quadrupole_coupling_size_MHz": 270, "highest_NQR_line_MHz": 44.2}, "Bi": {"Vzz_1e21_V_per_m2": -27.8, "asymmetry": 0.07, "Vzz_axis": "at 78° to its shortest bond (to In)", "isotope": "209Bi", "quadrupole_coupling_size_MHz": 283, "highest_NQR_line_MHz": 47.2}, "O": {"Vzz_1e21_V_per_m2": 7.18, "asymmetry": 0.06, "isotope": "17O", "quadrupole_coupling_size_MHz": 4.45, "highest_NQR_line_MHz": 1.33}}}, "ground_state": {"method": "r²SCAN+rVV10", "program": "dft", "energy_above_hull_meV_per_atom": 70, "magnetic_order": "none"}, "notes_on_the_results": {"notes": ["By Löwdin's projections, Bi's p orbital along the axis of Vzz holds 1.40 electrons, and the two across it 1.23 each on average. These counts move charge from anions to cations, so they compare only between sites with like neighbours, and to about 0.03 electron. In our tests an imbalance of under 0.2 electron followed the gradient poorly.", "Where the asymmetry is near 1, Vzz's sign and axis say little."]}, "run_times": {"this_property": ["r²SCAN+rVV10 single point with electric field gradients (10 atoms, 140 k-points, 800 eV cutoff): 27 s on 16 vCPUs (Intel Xeon).", "r²SCAN+rVV10 single point (10 atoms, 140 k-points): 12 s on 16 vCPUs (Intel Xeon).", "Together these used 10 vCPU-minutes."]}}